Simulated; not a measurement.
{"formula": "In2Ga4O9", "space_group": "P-3c1", "property": "lattice thermal conductivity", "of": {"temperature_K": 600}, "method": {"name": "the phonons' Boltzmann equation with three-phonon, four-phonon and isotope scattering, and wave-like tunnelling between branches, on forces from r²SCAN", "program": "The DFT code, phono3py 4.13 and FourPhonon 1.3, with our own scripts for the force constants", "known_error": "In our test of r²SCAN near 300 K on 7 crystals with such strongly damped phonons, it was typically a factor of 1.4 from the measured value, and mostly too low."}, "notes": ["In and Ga are ordered here on sites with like surroundings, over which a real sample may mix them at random. The conductivity is the ordered model's. Scattering by disorder is left out, so the disordered alloy's may be several times lower, above all where it mixes unlike masses.", "The conductivity is a mean over directions, for the perfect lattice as it is at 0 K, whether or not that survives to this temperature.", "The force constants were fitted to the forces in 48 randomly displaced supercells, with Born charges found by perturbation theory with r²SCAN.", "The strongest bonds set the cubic forces' share, which says little of a loosely held atom.", "The carriers' medians are weighted by the heat that each mode carries, and that of the free path needn't be the product of the other two. These medians follow whichever modes still carry the heat, so more scattering can raise them.", "Branches are counted from the lowest at each wavevector.", "The phonons' mesh has 147 wavevectors, and a listed mode's share of the heat is that of all its equivalent wavevectors together. The modes nearest Γ also stand for the longer waves that the mesh misses, so their shares, and those of the lowest frequencies, depend on the mesh.", "Tunnelling between branches is in the conductivity, and is left out of the shares of the heat and of the medians.", "The grains' walls are taken to scatter every phonon. The values by axis within one grain have the bulk crystal's tunnelling.", "An element's sites are numbered in the order in which the structure lists them.", "Wavevectors q are in the reciprocal axes of the conventional cell.", "The remaining notes are on the crystal's structure and ground state.", "The gap in r²SCAN is typically 20 to 30% too narrow, by our tests."], "caution": "Some of these results are doubtful; see the notes after them.", "values": {"conductivity_W_per_m_K": 3.7, "conductivity_by_axis_W_per_m_K": {"a": 3.4, "b": 3.4, "c": 4.3}, "isotopically_pure_conductivity_W_per_m_K": 3.7, "conductivity_in_100_nm_grains_W_per_m_K": 3.0, "conductivity_by_axis_within_one_100_nm_grain_W_per_m_K": {"a": 2.9, "b": 2.9, "c": 3.2}, "frequency_below_which_heat_is_carried_in_100_nm_grains_cm-1": {"50%": 79, "90%": 215}, "percent_of_heat_by_the_lowest_three_branches_in_100_nm_grains": 45, "lattice_thermal_diffusivity_mm2_per_s": 1.0, "isochoric_heat_capacity_MJ_per_m3_K": 3.62, "heat_carriers": {"median_free_path_nm": 18, "median_speed_km_per_s": 3.2, "median_lifetime_ps": 4.5, "percent_of_heat_capacity_that_carries_half_the_heat": 0.5}, "frequency_below_which_heat_is_carried_cm-1": {"50%": 71, "90%": 188}, "percent_of_heat_by_frequency_cm-1": {"0 to 50": 21, "50 to 100": 53, "100 to 150": 12, "150 to 200": 5, "200 to 250": 3, "250 to 300": 1, "300 to 350": 1, "over 350": 4}, "percent_of_heat_by_branch": {"1": 15, "2": 26, "3": 6, "4": 10, "5": 19, "6": 2, "7 to 90": 22}, "modes_that_carry_the_most_heat": [{"branch": 5, "at": "q = (0, 0, 1/3)", "equivalent_wavevectors": 2, "frequency_cm-1": 54, "speed_km_per_s": 6.6, "lifetime_ps": 24, "percent_of_heat": 10.9}, {"branch": 2, "at": "q = (1/7, 0, 0)", "equivalent_wavevectors": 6, "frequency_cm-1": 39, "speed_km_per_s": 3.7, "lifetime_ps": 15, "percent_of_heat": 7.7}, {"branch": 2, "at": "q = (1/7, 0, 1/3)", "equivalent_wavevectors": 6, "frequency_cm-1": 48, "speed_km_per_s": 3.7, "lifetime_ps": 13, "percent_of_heat": 5.5}, {"branch": 2, "at": "q = (0, 1/7, 1/3)", "equivalent_wavevectors": 6, "frequency_cm-1": 51, "speed_km_per_s": 3.7, "lifetime_ps": 12, "percent_of_heat": 5.0}, {"branch": 5, "at": "q = (1/7, 0, 1/3)", "equivalent_wavevectors": 6, "frequency_cm-1": 91, "speed_km_per_s": 5.7, "lifetime_ps": 3.5, "percent_of_heat": 3.5}, {"branch": 5, "at": "q = (0, 1/7, 1/3)", "equivalent_wavevectors": 6, "frequency_cm-1": 86, "speed_km_per_s": 6.0, "lifetime_ps": 3.1, "percent_of_heat": 3.4}, {"branch": 1, "at": "q = (0, 1/7, 1/3)", "equivalent_wavevectors": 6, "frequency_cm-1": 50, "speed_km_per_s": 3.2, "lifetime_ps": 10, "percent_of_heat": 3.2}, {"branch": 1, "at": "q = (1/7, 0, 0)", "equivalent_wavevectors": 6, "frequency_cm-1": 34, "speed_km_per_s": 3.1, "lifetime_ps": 8.2, "percent_of_heat": 3.0}], "heat_capacity_weighted_anharmonic_linewidth_percent_of_frequency": 5.2, "cubic_forces_at_classical_thermal_displacements_percent_of_harmonic": 19, "four_phonon_percent_of_heat_carrying_phonons_scattering": 12, "tunnelling_percent_of_conductivity": 25}, "structure": {"cell": {"a": 5.158, "c": 13.838}, "sites": [["In", "4c", 0, 0, 0.1397], ["Ga", "4d", "1/3", "2/3", 0.019], ["Ga", "4d", "1/3", "2/3", 0.3108], ["O", "6f", 0.6785, 0, 0.25], ["O", "12g", 0.0295, 0.3876, 0.419]], "relaxed_in": "r²SCAN", "starting_structure": "a calculated one from the Alexandria database"}, "ground_state": {"method": "r²SCAN", "program": "dft", "energy_above_hull_meV_per_atom": 51, "magnetic_order": "none"}, "notes_on_the_results": {"notes": ["The conductivity would be 10% higher without four-phonon scattering, and unchanged in the relaxation-time approximation.", "Our own correction for the longest sound waves, which phono3py's mesh samples poorly, gives 14% of the conductivity.", "Tunnelling isn't calculated again for the mean values without four-phonon scattering, with one isotope of each element and in grains, but is held at 0.92 W/(m K).", "By the fitted force constants, the lowest optical mode at Γ is 77 cm⁻¹, moving the atoms mostly perpendicular to c, with 43% of its kinetic energy on Ga (41% on Ga2), 39% on In and 18% on O (12% on O1); and the lowest mode of the waves that double the cell, at A, is 39 cm⁻¹, moving the atoms mostly perpendicular to c, with 43% of its kinetic energy on Ga (22% on Ga2 and 21% on Ga1), 36% on In and 21% on O (14% on O2). Under 40 cm⁻¹ the fit can be off by tens of cm⁻¹, and can hide a weak instability.", "At 600 K its phonons are strongly damped. Heat then also shifts their frequencies, which is left out, and can change the value by a third or more.", "A separate calculation of its harmonic spectrum, by frozen waves, found no imaginary mode at its own wavevectors."]}, "run_times": {"this_property": ["Drawing of randomly displaced supercells: 3 s on 4 vCPUs (Intel Xeon).", "r²SCAN single point, 52 runs: from 10 s (90 atoms, 3 k-points) to 75 s (150 atoms, 2×2×2 k-mesh) on 16 vCPUs (AMD EPYC), summing to 18 min.", "r²SCAN DFPT permittivity and Born charges with their ground state (30 atoms, 54 k-points, further k-points of its own for the field's response): 41 s on 16 vCPUs (AMD EPYC).", "phono3py and FourPhonon, phonon Boltzmann transport with three-phonon scattering and randomly sampled four-phonon processes, after a fit of force constants to given forces (30 atoms, 147 three-phonon q-points): 4.0 min on 16 vCPUs (AMD EPYC).", "Together these used 6.0 vCPU-hours."]}}